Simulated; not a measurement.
{"formula": "YbBr2", "space_group": "Pbca", "property": "refractive index and optical absorption", "method": {"name": "r²SCAN with spin–orbit coupling, by independent particles, with the shift that would give HSE06's gap without the coupling, and without excitons, local fields or phonons", "program": "dft", "known_error": "We have no test on compounds of ytterbium, and in our tests on 54 other crystals with direct gaps over 1.2 eV, it missed the refractive index measured below the gap by 3% on average."}, "notes": ["Each transition is smeared by 0.1 eV, which limits how well an onset is placed.", "HSE06 puts ytterbium's filled 4f levels too high, so a gap that starts from them is too narrow, and far too narrow with the coupling.", "The remaining notes are on the crystal's structure and ground state.", "A real form can lie above another if it is made at high pressure or temperature. DFT can also misrank two forms, as r²SCAN puts rutile above anatase, and hcp Co above bcc.", "r²SCAN binds trivalent Yb too weakly, by about 0.6 eV for each Yb atom beyond its usual error, and divalent YbCl₂ by 0.4, in our tests against measurement.", "r²SCAN puts ytterbium's filled 4f states too high, so the real gap may be much wider than r²SCAN's.", "With spin–orbit coupling a gap in r²SCAN+rVV10 is usually too narrow, so it needn't be nearer the real one than the gap without."], "caution": "Some of these results are doubtful; see the notes after them.", "structure": {"cell": {"a": 6.985, "b": 13.496, "c": 7.279}, "sites": [["Yb", "8c", 0.223, 0.1097, 0.0517], ["Br", "8c", 0.0068, 0.0346, 0.7316], ["Br", "8c", 0.1615, 0.7039, 0.3918]], "relaxed_in": "r²SCAN+rVV10", "starting_structure": "a calculated one from the Materials Project"}, "values": {"refractive_index_at_long_wavelengths": 1.95, "electronic_permittivity": 3.79, "refractive_index_at_589_nm": 2.02, "refractive_index_at_589_nm_by_polarisation": {"along a": 2.01, "along b": 2.02, "along c": 2.03}, "birefringence_at_long_wavelengths": 0.017, "birefringence_at_589_nm": 0.021, "abbe_number": 14, "onset_of_direct_absorption_at_1_per_μm_eV": 3.05, "onset_above_band_gap_eV": 0.28, "onset_of_direct_absorption_at_10_per_μm_eV": 3.29, "direct_absorption_at_589_nm_per_μm": 0, "efficiency_of_an_ideal_solar_cell_0.5_μm_thick_by_direct_absorption_percent": 4.4}, "ground_state": {"method": "r²SCAN+rVV10", "program": "dft", "energy_above_hull_meV_per_atom": 11, "magnetic_order": "none"}, "notes_on_the_results": {"notes": ["The shift to HSE06's gap, of 2.14 eV, is probably set by d or f levels. It would then be false for the other transitions, and this spectrum far from the real one.", "Every transition is moved up by 2.14 eV, which without the coupling would make the least direct gap 3.32 eV, as in HSE06. The coupling narrows r²SCAN's least direct gap by 0.54 eV, to 0.63 eV, which the shift makes 2.78 eV. It narrows r²SCAN's band gap by 0.53 eV, and the same change turns the 3.31 eV in HSE06 into 2.78 eV.", "The polarisations' onsets lie close together: their spread, from where one reaches 1 per μm to where all do, is 0.05 eV.", "Up to 10 eV, the mean ε₂, smoothed by 0.1 eV, has a peak of 2.0 at 3.5 eV.", "Sunlight (AM1.5G) offers 3.3 mA/cm² above the band gap of 2.78 eV, of which a film 500 nm thick on a mirror, with no reflection at its front, absorbs 2.0. With only the radiative loss of a perfect absorber with that gap, a film's efficiency would be 4.4%. That is as uncertain as the absorption near the edge.", "Without the coupling, by the same functional and shift, absorption would reach 1 per μm at 3.61 eV, which is 0.30 eV above its band gap of 3.31 eV; the index at 589 nm would be 1.97; the Abbe number would be 21.5; a film's efficiency would be 1.1%.", "The shift exceeds the unshifted direct gap with the coupling, so the strength of the absorption near the edge is uncertain. r²SCAN misplaces the f levels of Yb, so the transitions from or to them are unreliable.", "The remaining notes are on the crystal's structure and ground state.", "The crystal lies 11 meV per atom above another structure of this formula, one built by analogy with a form of YbI₂, in space group P-3m1.", "The ground state's band edges weren't searched for again with spin–orbit coupling, so its gap with that may be too wide."]}, "run_times": {"this_property": ["r²SCAN single point (24 atoms, 18 k-points): 24 s on 4 vCPUs (AMD EPYC).", "r²SCAN single point (24 atoms, 64 k-points): 21 s on 16 vCPUs (AMD EPYC).", "r²SCAN single point with band energies, 2 runs (24 atoms, 18 k-points): 13 s (bands at 15 k-points) and 17 s (bands at 36 k-points) on 16 vCPUs (AMD EPYC).", "HSE06 single point with band energies (24 atoms, 24 k-points, bands at 5 k-points): 5.0 min on 32 vCPUs (AMD EPYC).", "r²SCAN+SOC single point with band energies (24 atoms, 18 k-points, with a search for the band edges over many further k-points): 47 s on 16 vCPUs (AMD EPYC).", "r²SCAN+SOC single point with independent-particle optics (24 atoms, 75 k-points, 600-point k-mesh for the optics, 322 empty bands): 2.3 h on 32 vCPUs (Intel Xeon).", "r²SCAN single point with independent-particle optics (24 atoms, 75 k-points, 600-point k-mesh for the optics, 313 bands): 3.0 min on 16 vCPUs (AMD EPYC).", "r²SCAN single point with independent-particle optics (24 atoms, 36 k-points, 18-point k-mesh for the optics, 313 bands, k·p interpolation between the k-points): 4.5 min on 4 vCPUs (AMD EPYC).", "Together these used 78 vCPU-hours."]}}